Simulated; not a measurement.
{"formula": "MgCd2Se3", "space_group": "Imm2", "property": "Raman spectrum", "method": {"name": "harmonic modes at Γ, from force constants by displacements in r²SCAN+rVV10, and Born charges and Raman tensors by perturbation theory in r²SCAN, with Placzek's formula for a powder's areas at 532 nm and 300 K, off resonance", "program": "The DFT code, with our own scripts for the modes, their symmetries and their areas", "known_error": "In our tests on 40 insulators, half of 110 measured Raman lines were met within 1.4%, and nine in ten within 7%; the line of largest area was the one that is measured strongest in 8 of 10 crystals (whose spectra we took from memory), and no efficiency was set against a measured one."}, "notes": ["Strongest means of largest area. Widths aren't calculated, and a narrow line may stand taller.", "Stability away from Γ wasn't calculated.", "The remaining notes are on the crystal's structure and ground state.", "The gap in r²SCAN+rVV10 is typically 20 to 30% too narrow, by our tests."], "caution": "Some of these results are doubtful; see the notes after them.", "structure": {"cell": {"a": 4.277, "b": 12.811, "c": 6.036}, "sites": [["Mg", "2a", 0, 0, 0], ["Cd", "4d", 0, 0.3343, 0.0033], ["Se", "2b", 0, 0.5, 0.2653], ["Se", "4d", 0, 0.1627, 0.2462]], "relaxed_in": "r²SCAN+rVV10", "starting_structure": "a calculated one from the Alexandria database"}, "values": {"lines_allowed_by_symmetry": 15, "strongest_line_cm-1": 59, "strongest_line_percent_of_area": 46, "strongest_line_efficiency_1e-9_per_cm_per_sr": 240, "total_efficiency_1e-9_per_cm_per_sr": 520, "lines": [{"frequency_cm-1": 42, "symmetry": "A2", "area_percent_of_strongest": null, "kinetic_energy_and_motion": "Cd 70%, Se 30%"}, {"frequency_cm-1": 59, "symmetry": "B1", "area_percent_of_strongest": 100, "kinetic_energy_and_motion": "Se 63%, Mg 19%, Cd 18%"}, {"frequency_cm-1": 69, "symmetry": "A1", "area_percent_of_strongest": 25, "kinetic_energy_and_motion": "Cd 68%, Se 28%"}, {"frequency_cm-1": 76, "symmetry": "B2", "area_percent_of_strongest": 47, "kinetic_energy_and_motion": "Cd 58%, Se 35%"}, {"frequency_cm-1": 143, "symmetry": "B2", "area_percent_of_strongest": 8, "kinetic_energy_and_motion": "Cd 52%, Se 42%; stretches Cd–Se"}, {"frequency_cm-1": 148, "symmetry": "A1", "area_percent_of_strongest": 12, "kinetic_energy_and_motion": "Se 50%, Cd 44%"}, {"frequency_cm-1": 170, "symmetry": "A1", "area_percent_of_strongest": 8, "kinetic_energy_and_motion": "Se 85%, Cd 15%"}, {"frequency_cm-1": 184, "symmetry": "B2", "area_percent_of_strongest": 4, "kinetic_energy_and_motion": "Se 70%, Cd 28%; stretches Cd–Se"}, {"frequency_cm-1": 186, "symmetry": "A1", "area_percent_of_strongest": 4, "kinetic_energy_and_motion": "Se 73%, Cd 26%; stretches Cd–Se"}, {"frequency_cm-1": 285, "symmetry": "A1", "area_percent_of_strongest": "<1", "kinetic_energy_and_motion": "Mg 84%, Se 16%; stretches Mg–Se"}], "other_lines_cm-1": [170, 171, 178, 280, 281], "optical_modes_by_where_symmetry_allows_them": {"Raman": "2A2", "Raman and infrared": "5A1 + 3B1 + 5B2"}, "mean_electronic_permittivity": 5.54}, "ground_state": {"method": "r²SCAN+rVV10", "program": "dft", "energy_above_hull_meV_per_atom": 9, "magnetic_order": "none"}, "notes_on_the_results": {"notes": ["Of the 15 lines, 10 are described in full. What is described has about 95% of the area, and takes in the 8 strongest above 50 cm⁻¹.", "Its lines under 50 cm⁻¹ aren't counted among the strongest, in the shares or in the efficiencies. They lie close to the laser's own line, and their areas go nearly as the inverse square of an unsure frequency. As calculated, and in percent of the strongest line above 50 cm⁻¹, the area is 5 at 42 cm⁻¹.", "With a least direct gap of only 1.69 eV in r²SCAN+rVV10, the Raman strengths are rough, and in our test a gap of 1.2 eV gave ZnO the wrong strongest line. They grow fast as a gap narrows, so any error in the gap shows in them, and a laser of 2.33 eV that is near the real gap, or above it, gives other strengths, by resonance.", "Polar modes are given at their transverse frequencies, with only the Raman area that is scattered near those. Their longitudinal and oblique waves scatter at other frequencies, up to 308 cm⁻¹, and are left out of the lines, the total and the shares."]}, "run_times": {"this_property": ["r²SCAN+rVV10 finite-difference Γ-point phonons with their ground state (6 atoms, 120 k-points): 2.8 min on 16 vCPUs (Intel Xeon).", "r²SCAN DFPT permittivity and Born charges with their ground state (6 atoms, 120 k-points, 480-point k-mesh for the field's response in a reduced basis): 2.0 min on 16 vCPUs (AMD EPYC).", "r²SCAN DFPT Raman tensors and χ⁽²⁾ with their ground state (6 atoms, 72 k-points, 720-point k-mesh for the field's response in a reduced basis): 43 min on 16 vCPUs (AMD EPYC).", "Together these used 13 vCPU-hours."]}}